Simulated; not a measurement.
{"formula": "CuCl2·2H2O", "space_group": "Pmna", "property": "orbital make-up of the electronic states", "method": {"name": "r²SCAN+U+rVV10 (U = 3 eV on Cu), with Löwdin's projections of the states", "program": "our DFT code", "known_error": "In our tests on eleven compounds of Cr to Ni, VASP's U, which acts on other orbitals than our DFT code's, gave the d states 1 to 9 points more of the valence edge, in one made the lowest empty state another band's, and moved the d states' centre up by up to 0.4 eV and the anion's p down by up to 0.6 in the five where those were compared, while another choice of orbitals often changes a share by 10 to 60% of itself."}, "notes": ["Our DFT code projects the states on free atoms' orbitals, made orthogonal by Löwdin's method, and our own script averages over energy, so counts and shares are approximate.", "A shell's centre is the mean energy of the middle 80% of its filled states, over all its element's atoms, and its marks are the means around their 10% and 90% points. Its count includes its share of the bonds, so a formally empty shell has one too.", "What a shell has below the lowest energy that is counted, as in the 2s bands of N, O and F, is left out, so its count can be short.", "Energies are from the valence-band top, and states are counted down to −12 eV. A shell may have gaps between its marks, so its centre is a mean and needn't be a level. Weight in a distant band can pull a mark far out, and the centre too.", "The U lowers the filled states of the shell that it acts on and raises the empty ones, so these figures depend on its size.", "The shares of the highest filled and the lowest empty state are means over any states that are degenerate with them. Those within 0.3 eV can differ, since a flatter band nearby can outweigh that state.", "The rest of the states lies in shells that aren't named, such as most elements' outer s, or in no orbital, as between the atoms. Most metals' empty p shells aren't projected on, so their neighbours' counts and shares take in part of that weight.", "The remaining notes are on the crystal's structure and ground state.", "In our tests on ten oxides and oxychlorides of divalent Cu, the gap in r²SCAN with a U missed measured ones by 0.4 eV on average, and was from 1.0 too narrow to 0.4 too wide.", "r²SCAN+U+rVV10 can choose the wrong magnetic order, or give one to a crystal that really has none."], "caution": "The crystal's structure or ground state is in some doubt; see the notes after the results.", "structure": {"cell": {"a": 7.986, "b": 3.686, "c": 7.234}, "sites": [["Cu", "2a", 0, 0, 0], ["O", "4e", 0.2415, 0, 0], ["H", "8i", 0.1879, 0.1402, 0.4159], ["Cl", "4h", 0, 0.3939, 0.2456]], "relaxed_in": "r²SCAN+U+rVV10 (U = 3 eV on Cu)", "starting_structure": "a measured one from the Crystallography Open Database"}, "values": {"filled_shells": {"Cu 3d": {"electrons_per_atom": 9.2, "centre_eV": -3.32, "lower_mark_eV": -5.0, "upper_mark_eV": -1.3}, "O 2p": {"electrons_per_atom": 5.1, "centre_eV": -4.6, "lower_mark_eV": -7.9, "upper_mark_eV": -1.1}, "H 1s": {"electrons_per_atom": 0.4, "centre_eV": -7.31, "lower_mark_eV": -8.1, "upper_mark_eV": -3.2}, "Cl 3p": {"electrons_per_atom": 5.6, "centre_eV": -1.39, "lower_mark_eV": -3.4, "upper_mark_eV": -0.4}}, "shares_within_0.3_eV_of_the_valence_band_top_percent": {"Cl 3p": 72, "Cu 3d": 18, "O 2p": 8, "the rest": 2}, "shares_within_0.3_eV_of_the_conduction_band_bottom_percent": {"Cu 3d": 66, "Cl 3p": 21, "O 2p": 8, "H 1s": 1, "the rest": 5}, "shares_of_the_highest_filled_state_percent": {"Cl 3p": 76, "Cu 3d": 18, "O 2p": 5, "the rest": 1}, "shares_of_the_lowest_empty_state_percent": {"Cu 3d": 66, "Cl 3p": 20, "O 2p": 7, "H 1s": 1, "the rest": 5}}, "ground_state": {"method": "r²SCAN+U+rVV10", "program": "our DFT code", "energy_above_hull_meV_per_atom": 0, "magnetic_order": "antiferromagnetic"}, "notes_on_the_results": {"notes": ["The remaining notes are on the crystal's structure and ground state.", "Its volume ends 5% smaller than in the measured structure from which it began. The calculation leaves out thermal and zero-point expansion.", "The electrons with a U may settle in several states, and this is the lowest that a search found in this cell."]}, "run_times": {"this_property": ["Our DFT code, r²SCAN+U+rVV10 single point with density of states (36 atoms, 4×4×4 k-mesh, 448-point k-mesh for the density of states, spin-polarised): 62 s on 16 vCPUs (AMD EPYC)."]}}